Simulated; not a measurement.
{"formula": "Ag2GeS3", "space_group": "Cmc2_1", "property": "point defect", "of": {"defect": "interstitial Ag"}, "method": {"name": "DD-RSH-CAM supercell at one k-point, with the atoms held where r²SCAN left them after a search in PBEsol, and corrected for its size", "program": "VASP 6.6.1, with our DFT code for the band gap and the permittivities, and pydefect 0.10.1 for the correction", "known_error": "This sort of defect wasn't checked systematically, but donors' levels deeper than 0.1 eV were 0.4 eV from measured ones on average, and anion vacancies' 0.2 eV."}, "notes": ["Charges from +3 to −1 were calculated, in a supercell of 48 atoms whose images lie 9.5 Å apart. There, at one mean-value k-point, away from Γ, VASP relaxed nine defect structures with PBEsol, and then, with r²SCAN, the best at each charge that the defect held. A relaxation stops, often at its first step in the second functional, once it is predicted to gain under 4 meV more in the first or 8 meV in the second, and that gain is counted. One that runs out of steps may have up to 50 meV left. The size correction (after Kumagai and Oba) uses a static permittivity of 9.7 to 11.6 by axis.", "VASP then ran DD-RSH-CAM on four of the defect's structures and on the perfect cell, with the atoms held. Those are the states that were stable in r²SCAN or might become so, and the hybrid hasn't tested any other charge. The valence-band top is the perfect cell's highest level, moved by r²SCAN's step from its k-point to the true top, and the gap of 2.1 eV is DD-RSH-CAM's by our DFT code. DD-RSH-CAM's share of exact exchange falls from 100% at short range to 14% at long range, which is the inverse of the crystal's electronic permittivity, and is half way between at 0.4 Å.", "Where Ag has a partly filled d or f shell, its levels are less sure, since its structures and spins are r²SCAN's, and a hybrid too can misplace such a shell.", "Only its likeliest places were calculated, so a lower one may have been missed. Only the nearest neighbours are listed, so longer bonds may be left out.", "The remaining notes are on the crystal's structure and ground state.", "r²SCAN puts Cu's and Ag's filled d levels too high, so such a compound's gap is typically 0.6 to 1.1 eV too narrow, and can close."], "caution": "The crystal's structure or ground state is in some doubt; see the notes after the results.", "structure": {"cell": {"a": 11.814, "b": 7.04, "c": 6.451}, "sites": [["Ag", "8b", 0.1549, 0.1475, 0], ["Ge", "4a", 0, 0.3407, 0.4713], ["S", "4a", 0, 0.3592, 0.8348], ["S", "8b", 0.1565, 0.1956, 0.3889]], "relaxed_in": "r²SCAN", "starting_structure": "a calculated one from the Materials Project"}, "values": {"host_band_gap_eV": 2.06, "stable_charges": [1, -1], "transition_levels": [{"charges": "+1/-1", "above_valence_band_eV": 1.89, "below_conduction_band_eV": 0.17}]}, "ground_state": {"method": "r²SCAN", "program": "our DFT code", "energy_above_hull_meV_per_atom": 5, "magnetic_order": "none"}, "notes_on_the_results": {"notes": ["As the Fermi level rises through the gap, the defect's charge goes from +1 to −1. (+1/−1) lies 1.89 eV above the valence-band top and 0.17 eV below the conduction-band bottom. It takes more than one electron at once (negative U), and there the charge 0 lies 0.14 eV higher by a hydrogen-like estimate.", "Counting from the valence-band top, the study from r²SCAN's energies, in HSE06's gap of 1.6 eV, has (+1/−1) at 1.46 eV. That puts (+1/−1) 0.17 eV below HSE06's conduction-band bottom.", "At a charge of +1, it has 5 S at 2.65 to 3.04 Å, 4 Ag at 2.78 to 2.91 Å and 2 Ge at 2.89 to 3.07 Å. At a charge of −1, it has 4 S at 2.50 to 2.89 Å and 2 Ag at 2.80 to 2.91 Å, and one Ag atom has moved 0.9 Å off its site.", "The remaining notes are on the crystal's structure and ground state.", "The crystal lies 5 meV per atom above another structure of this formula, one from our own calculations in space group Cc."]}, "run_times": {"this_property": ["Our DFT code, r²SCAN DFPT permittivity and Born charges with their ground state (12 atoms, 96 k-points, further k-points of its own for the field's response): 66 s on 16 vCPUs (AMD EPYC).", "Our DFT code, RPA@r²SCAN dielectric matrix at one q-point with its ground state (12 atoms, 4 k-points, 1,119 empty bands, 150 eV screening cutoff): 29 s on 16 vCPUs (AMD EPYC).", "Our DFT code, DD-RSH-CAM single point (12 atoms, 64 k-points): 1.8 min on 16 vCPUs (AMD EPYC).", "Our DFT code, DD-RSH-CAM's screened stand-in single point with band energies (12 atoms, 64 k-points, bands at 1 k-point): 98 s on 16 vCPUs (AMD EPYC).", "Our DFT code, r²SCAN single point (12 atoms, 36 k-points): 9 s on 4 vCPUs (AMD EPYC).", "Our DFT code, HSE06 single point with band energies (12 atoms, 64 k-points, bands at 1 k-point): 72 s on 16 vCPUs (AMD EPYC).", "Our DFT code, r²SCAN single point with band energies (12 atoms, 105 k-points, bands at 4 k-points): 18 s on 4 vCPUs (AMD EPYC).", "Our DFT code, r²SCAN DFPT Γ-point phonons, permittivity and Born charges with their ground state (12 atoms, 96 k-points, further k-points of its own for the field's response): 1.7 min on 16 vCPUs (AMD EPYC).", "pydefect, finite-size charge corrections, 19 runs: 2 to 3 s each on 4 vCPUs, summing to 41 s.", "Its runs, timed or not, include those on the perfect crystal, and the semilocal search for the defect's structures."]}}